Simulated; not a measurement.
{"formula": "CaYAl4", "space_group": "F-43m", "property": "relaxed structure and formation energy", "method": {"name": "r²SCAN", "program": "dft", "known_error": "On alloys and other crystals with few anions or none in our tests, it missed measured formation enthalpies by 0.05 eV per atom and volumes by 1.5% on average. Its competing phases and elements may have used any of our builds. Put on one zero, their energies agreed within 0.13 meV per atom in nine of ten, but about one magnetic run in fifty ended in another state."}, "notes": ["A learned potential took the relaxation's first steps, and DFT finished it. No distortion of lower symmetry was looked for, except any that an order of spins or orbitals brings, so the crystal may be unstable against one.", "The hull is built from a list of measured and predicted phases of these elements, in the same method. Most of those were relaxed by a learned potential and then loosely by DFT, which in a few left the potential's cell as it was.", "In our tests the cohesive energies of 22 transition metals missed by 0.4 eV per atom on average, and a compound carries its elements' errors in proportion.", "The states at the Fermi level are averaged over about 0.1 eV.", "The formation energy is relative to fcc Ca, hcp Y (ferromagnetic in r²SCAN, unlike the real metal; the moments lower that metal by about 40 meV per Y atom) and fcc Al.", "Our list of phases has no other structure of this formula, so none was compared."], "values": {"formation_energy_eV_per_atom": -0.455, "energy_above_hull_meV_per_atom": 17, "cohesive_energy_eV_per_atom": 3.88, "band_gap_eV": 0.0, "states_at_fermi_level_per_eV_per_atom": 0.51, "unenhanced_sommerfeld_coefficient_mJ_per_K2_per_mol_of_atoms": 1.19, "density_g_per_cm3": 3.18, "volume_Å3_per_atom": 20.61, "magnetic_order": "none", "dimensions_of_bonding": 3, "is_polar": false, "nearest_neighbours_Å": {"Al–Al": 2.79, "Ca–Al": 3.28, "Y–Al": 3.28}, "neighbours": {"Ca": "12 Al at 3.28 Å and 4 Y at 3.42 Å", "Y": "12 Al at 3.28 Å and 4 Ca at 3.42 Å", "Al": "6 Al (3 at 2.79 and 3 at 2.80 Å), 3 Y at 3.28 Å and 3 Ca at 3.28 Å [icosahedron]"}, "lowest_mixture_of_other_formulas": [{"formula": "CaAl2", "space_group": "Fd-3m", "share_of_atoms": 0.5, "formation_energy_eV_per_atom": -0.363, "structure_is_from": "the Materials Project"}, {"formula": "YAl2", "space_group": "Fd-3m", "share_of_atoms": 0.5, "formation_energy_eV_per_atom": -0.581, "structure_is_from": "the Materials Project"}], "energy_above_that_mixture_meV_per_atom": 17}, "structure": {"cell": {"a": 7.909}, "sites": [["Ca", "4a", 0, 0, 0], ["Y", "4c", 0.25, 0.25, 0.25], ["Al", "16e", 0.6247, 0.6247, 0.6247]], "relaxed_in": "r²SCAN", "before_relaxation": {"source": "a calculated one, made by putting other elements into a structure from the Materials Project or the Crystallography Open Database and relaxing it with the learned potential PET-OMat", "space_group": "F-43m", "cell": {"a": 7.948}, "sites": [["Ca", "4a", 0, 0, 0], ["Y", "4c", 0.25, 0.25, 0.25], ["Al", "16e", 0.6249, 0.6249, 0.6249]]}}, "notes_on_the_results": {"notes": ["The relaxed crystal is itself among the listed phases, one from Alexandria.", "No lower state came from starting with parallel or opposed spins."]}, "run_times": {"relaxation_and_ground_state": ["The learned potential PET-MAD, first guess at the structure, which DFT may not use (6 atoms): 9 s on 4 vCPUs (Intel Xeon).", "r²SCAN single point, 9 runs: from 3 s (6 atoms, 4×4×4 k-mesh, spin-polarised) to 18 s (12 atoms, 216 k-points, spin-polarised, light settings) on 4 vCPUs, summing to 71 s.", "r²SCAN relaxation (6 atoms, 7×7×7 k-mesh, 4 steps): 6 s on 4 vCPUs (Intel Xeon Platinum 8488C).", "r²SCAN single point with band energies (6 atoms, 7×7×7 k-mesh, bands at 72 k-points): 7 s on 4 vCPUs (AMD EPYC).", "Together these used 6.2 vCPU-minutes."]}}